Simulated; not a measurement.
{"formula": "Sc4SiN3", "space_group": "P6_3/mmc", "property": "optical response and colour of a metal", "method": {"name": "r²SCAN", "program": "dft", "known_error": "In our tests on 21 metals, its reflectance near 633 nm missed the measured one by 4 percentage points in the median, but by 19 to 28 in copper, TiN and AuAl₂, and in an earlier test by 38 in VN."}, "notes": ["The spectrum is that of independent particles, without local fields or spin–orbit coupling. The free electrons' damping isn't calculated, but taken as 0.1 eV. The transitions between bands are smeared by 0.1 eV, and their lifetimes, which would smooth peaks and dips, are left out.", "A reflectance is a flat surface's at normal incidence, and the colour is that of its mirror reflection in daylight. They and ε are means over polarisations. The film is free-standing and has that mean ε, and the sunlight is AM1.5G. The sphere is far smaller than the wavelength, and a value for a range is a mean over photon energy. The dip is the lowest clear local minimum from 390 to 750 nm, and its place is only rough.", "The lowest plasmon is taken as the first energy at which ε₁ rises through zero with an ε₂ under 2, or under 5 if that zero is sharp. The strongest peak of energy loss can lie far higher. Over 8 eV ε₁ often grazes zero, so the plasmon can be many eV wide, and another zero could have counted. Its energy hasn't been tested against measurement."], "structure": {"cell": {"a": 3.2, "c": 23.791}, "sites": [["Sc", "4e", 0, 0, 0.1595], ["Sc", "4f", "1/3", "2/3", 0.0532], ["Si", "2c", "1/3", "2/3", 0.25], ["N", "2a", 0, 0, 0], ["N", "4f", "1/3", "2/3", 0.6108]], "relaxed_in": "r²SCAN", "starting_structure": "a calculated one from the Open Quantum Materials Database"}, "values": {"unscreened_plasma_energy_of_free_electrons_eV": 3.32, "least_unscreened_plasma_energy_over_polarisations_eV": 1.49, "polarisation_of_plasmon_and_onset": "across c", "lowest_plasmon_eV": 13.54, "interband_onset_eV": null, "reflectance_percent": {"450 nm": 37, "550 nm": 37, "633 nm": 44, "650 nm": 44}, "permittivity_at_633_nm": {"ε1": -1.4, "ε2": 8.4}, "dip_in_reflectance": {"wavelength_nm": 500, "reflectance_percent": 32}, "interband_ε2": {"0.5 eV": 27, "0.75 eV": 26, "1 eV": 25, "1.25 eV": 26, "1.5 eV": 15, "2 eV": 7.8, "3 eV": 6.3, "5 eV": 6.0}, "plasmonic_quality_−ε1/ε2_at_633_nm": 0.17, "colour_CIELAB": {"L*": 68, "a*": 7, "b*": 4, "C*": 8}, "sunlight_absorbed_by_an_opaque_piece_percent": 51, "daylight_through_a_10_nm_film_percent": 50, "width_of_hyperbolic_range_eV": 0.0, "absorption_of_a_small_sphere_in_water_um2_per_um3": {"400 to 700 nm": 22, "700 to 1350 nm": 8.5}, "mean_interband_ε2_from_800_to_2500_nm": 24}, "ground_state": {"method": "r²SCAN", "program": "dft", "energy_above_hull_meV_per_atom": 70, "magnetic_order": "none"}, "notes_on_the_results": {"notes": ["The free electrons' plasma energy is 3.32 eV (3.9 across c and 1.5 along c). The plasmon is given for light polarised across c, where the crystal conducts best. That polarisation's ε₁ first rises through zero at 2.37 eV, but with an ε₂ of 7.0 that is too damped to count as a plasmon. The lowest zero that is sharp, or has little loss, is the plasmon at 13.54 eV. By axis, the lowest plasmons are: none under 8 eV (a zero at 2.37 eV is too damped) across c and 1.68 eV (a zero at 0.22 eV is too damped) along c.", "For light polarised across c, the ε₂ of the transitions between bands is already over 1 at 0.3 eV, the lowest energy that is looked at, so no onset is given. A clear window, in which it stays under 1 just above the plasmon, is looked for only where the plasmon lies under 5 eV.", "At 633 nm, by axis, ε is −4.7 + 10i across c and 5.1 + 4.3i along c. Depending on the polarisation, it reflects 55% across c and 22% along c, a contrast of 32 points by the unrounded values.", "Between 0.5 and 5 eV, a small sphere of it in water absorbs with its most prominent peak at 2.28 eV, where its cross-section for each volume is 24 μm² per μm³ and ε is −0.99 + 7.2i for the polarisation that absorbs most. By 5 eV that cross-section has risen further, to 39. The sphere's plasmon needs ε₁ near −3.5 and a small ε₂.", "From 0.3 eV, the lowest energy that is looked at, to 1.20 eV, ε₁ is negative for one polarisation and positive for another, and that is the widest of several such stretches. But to count as hyperbolic it has to be larger in size than ε₂ in both, and no such range is 0.05 eV wide. Within that stretch it comes nearest at 0.49 eV, where ε is −33 + 43i across c and 18 + 23i along c."]}, "run_times": {"this_property": ["r²SCAN single point with independent-particle optics (16 atoms, 392 k-points, 107 empty bands): 41 min on 4 vCPUs (AMD EPYC)."]}}